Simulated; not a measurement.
{"formula": "BaAl2Si2", "space_group": "Cmcm", "property": "Seebeck coefficient against doping and temperature", "of": {"carriers": "holes"}, "method": {"name": "Boltzmann equation at a constant relaxation time, on HSE06's bands with spin–orbit coupling, as our own script fitted them to its levels and r²SCAN's", "program": "The DFT code and BoltzTraP2 26.3.1", "known_error": "In our tests on five undoped semimetals at 300 K, it had the wrong sign in two, and missed the measured coefficients by 8 to 79 μV/K, while it gave another, Fe₂VAl, a false gap of about 1 eV. In later tests with the DFT code on ScAs and WSi₂, whose bands overlap by over 1 eV, it had the right signs, and missed their small coefficients by up to 7 μV/K. Our only test on a doped crystal whose bands overlap by over 0.1 eV in r²SCAN was Cu₃SbSe₄, which is really a semiconductor, and there it missed measured coefficients by up to 370 μV/K."}, "notes": ["Each mass is that of one parabolic band with as many holes and the same conductivity or Seebeck coefficient. Those are of the holes alone, and count the undoped crystal's own among them.", "The values without an axis are for grains of all orientations side by side.", "While one sign of carrier conducts, the coefficient depends on how the relaxation time changes with energy, and not on its length. The second set of values has scattering in proportion to the density of states, which in doped crystals missed measurements by more, nearly always falling short, and sometimes had the wrong sign. Among undoped semimetals it had the measured sign in CoSi, NbP, NbAs, TaAs and ScAs, but on r²SCAN's bands not in Fe₂VAl.", "Doping only moves the Fermi level in the static crystal's bands, which is crude at 10²¹ per cm³. Phonon drag and polarons are left out, and whether the crystal can be so doped or so heated isn't calculated.", "The remaining notes are on the crystal's structure and ground state.", "A real form can lie above another if it is made at high pressure or temperature. DFT can also misrank two forms, as r²SCAN puts rutile above anatase, and hcp Co above bcc."], "caution": "Some of these results are doubtful; see the notes after them.", "values": {"seebeck_coefficient_microvolt_per_K": null}, "structure": {"cell": {"a": 4.323, "b": 10.796, "c": 10.269}, "sites": [["Ba", "4c", 0, 0.0854, 0.25], ["Al", "8f", 0, 0.3783, 0.0338], ["Si", "8f", 0, 0.2005, 0.6331]], "relaxed_in": "r²SCAN", "starting_structure": "a calculated one from the Materials Project"}, "ground_state": {"method": "r²SCAN", "program": "dft", "energy_above_hull_meV_per_atom": 64, "magnetic_order": "none"}, "notes_on_the_results": {"notes": ["The fit to HSE06's levels misses by more than our check allows. So the figures are only a guide, and aren't counted as this crystal's values.", "The bands are r²SCAN's, corrected by a fit to HSE06's own levels at 100 k-points. Near the edges the fit misses a point that is left out of it by about 41 meV, on average.", "The bands have an overlap of 1.11 eV, against an overlap of 0.99 eV in r²SCAN with spin–orbit coupling. A narrow gap or an overlap can change much with the method, and these results with it.", "Within 0.3 eV of their top, the valence bands have maxima at a point near k = (0.17, 1, 0) (2 valleys). Here k is in the reciprocal axes of the conventional cell. Valleys with a barrier of under 15 meV between them count as one.", "BoltzTraP2 interpolated the bands from 741 k-points that symmetry leaves distinct, and misses further points in and around the overlap by about 9 meV.", "If the real crystal has a gap, even HSE06 may leave it too narrow or closed, since the structure was relaxed without one, which can move the bonds that set it.", "The undoped crystal's own electrons and holes change the coefficient by 10 μV/K or more up to 10²¹ per cm³ at 300 K, up to 10²¹ at 600 K and up to 10²¹ at 900 K, and the second set's often at heavier doping and lower temperature too. Those values, of which some even have their sign reversed, hang on the overlap, and on giving electrons and holes the same relaxation time.", "The undoped values hang on the overlap, and the coefficient above all on the assumption that electrons and holes have the same relaxation time.", "The highest power factor is sought among the dopings of 10¹⁷ to 10²¹ per cm³ that give the coefficient the carriers' own sign, and leave the Fermi level within 0.5 eV of the overlap. At 300, 600 and 900 K it is still rising at one of those limits. At 300, 600 and 900 K its coefficient is under 100 μV/K in size, so the carriers' own conduction of heat would leave a poor thermoelectric.", "The remaining notes are on the crystal's structure and ground state.", "The crystal lies 64 meV per atom above another structure of this formula, a measured one (COD 4308097) in space group Pnma."]}, "run_times": {"this_property": ["r²SCAN+SOC single point with band energies, 10 runs (10 atoms, 240 k-points): from 13 s (bands at 12 k-points) to 31 s (bands at 127 k-points) on 16 vCPUs (AMD EPYC), summing to 4.0 min.", "Gaussian-process model of a hybrid's correction to the bands, 5 runs: 1 to 2 s each on 4 vCPUs (Intel Xeon), summing to 8 s.", "HSE06+SOC single point with band energies, 4 runs (10 atoms, 30 k-points, light settings): from 59 s (bands at 20 k-points) to 87 s (bands at 28 k-points) on 16 vCPUs (AMD EPYC), summing to 4.7 min.", "BoltzTraP2, band interpolation and Boltzmann transport (10 atoms, 12 bands, 741 irreducible k-points): 19 s on 4 vCPUs (Intel Xeon).", "BoltzTraP2, band interpolation and search for valleys (10 atoms, 12 bands, 741 irreducible k-points): 15 s on 4 vCPUs (Intel Xeon).", "Together these used 2.4 vCPU-hours."]}}